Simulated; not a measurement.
{"formula": "La3YNi4", "space_group": "Pmm2", "property": "optical response and colour of a metal", "method": {"name": "r²SCAN", "program": "dft", "known_error": "In our tests on 21 metals, its reflectance near 633 nm missed the measured one by 4 percentage points in the median, but by 19 to 28 in copper, TiN and AuAl₂, and in an earlier test by 38 in VN."}, "notes": ["The spectrum is that of independent particles, without local fields or spin–orbit coupling. The free electrons' damping isn't calculated, but taken as 0.1 eV. The transitions between bands are smeared by 0.1 eV, and their lifetimes, which would smooth peaks and dips, are left out.", "A reflectance is a flat surface's at normal incidence, and the colour is that of its mirror reflection in daylight. They and ε are means over polarisations. The film is free-standing and has that mean ε, and the sunlight is AM1.5G. The sphere is far smaller than the wavelength, and a value for a range is a mean over photon energy.", "r²SCAN misplaces the f levels of La, so the transitions from or to them are unreliable.", "The lowest plasmon is taken as the first energy at which ε₁ rises through zero with an ε₂ under 2, or under 5 if that zero is sharp. The strongest peak of energy loss can lie far higher. Over 8 eV ε₁ often grazes zero, so the plasmon can be many eV wide, and another zero could have counted. Its energy hasn't been tested against measurement."], "structure": {"cell": {"a": 3.802, "b": 4.335, "c": 10.688}, "sites": [["La", "1a", 0, 0, 0], ["La", "1b", 0, 0.5, 0.2759], ["La", "1c", 0.5, 0, 0.5206], ["Y", "1d", 0.5, 0.5, 0.7842], ["Ni", "1a", 0, 0, 0.7254], ["Ni", "1b", 0, 0.5, 0.5859], ["Ni", "1c", 0.5, 0, 0.2136], ["Ni", "1d", 0.5, 0.5, 0.0666]], "relaxed_in": "r²SCAN", "starting_structure": "a guess, made by putting other elements into another crystal's structure, and relaxing or resizing it with learned potentials"}, "values": {"unscreened_plasma_energy_of_free_electrons_eV": 3.67, "least_unscreened_plasma_energy_over_polarisations_eV": 2.48, "polarisation_of_plasmon_and_onset": "along b", "lowest_plasmon_eV": 11.93, "interband_onset_eV": null, "reflectance_percent": {"450 nm": 54, "550 nm": 57, "633 nm": 56, "650 nm": 56}, "permittivity_at_633_nm": {"ε1": -0.19, "ε2": 21}, "interband_ε2": {"0.5 eV": 65, "0.75 eV": 34, "1 eV": 27, "1.25 eV": 27, "1.5 eV": 24, "2 eV": 21, "3 eV": 13, "5 eV": 6.2}, "plasmonic_quality_−ε1/ε2_at_633_nm": 0.01, "colour_CIELAB": {"L*": 80, "a*": -1, "b*": 2, "C*": 2}, "sunlight_absorbed_by_an_opaque_piece_percent": 40, "daylight_through_a_10_nm_film_percent": 22, "width_of_hyperbolic_range_eV": 0.0, "absorption_of_a_small_sphere_in_water_um2_per_um3": {"400 to 700 nm": 16, "700 to 1350 nm": 5.4}, "mean_interband_ε2_from_800_to_2500_nm": 32}, "ground_state": {"method": "r²SCAN", "program": "dft", "energy_above_hull_meV_per_atom": 8, "magnetic_order": "none"}, "notes_on_the_results": {"notes": ["The free electrons' plasma energy is 3.67 eV (4.0 along a, 4.3 along b and 2.5 along c). The plasmon is given for light polarised along b, where the crystal conducts best. With the transitions between bands, the lowest plasmon lies at 11.93 eV, where that polarisation's ε₁ rises through zero and ε₂, with the free electrons' part, is 0.77.", "For light polarised along b, the ε₂ of the transitions between bands is already over 1 at 0.3 eV, the lowest energy that is looked at, so no onset is given. A clear window, in which it stays under 1 just above the plasmon, is looked for only where the plasmon lies under 5 eV.", "At 633 nm, by axis, ε is −2.3 + 23i along a, −3.1 + 18i along b and 4.9 + 24i along c. Depending on the polarisation, it reflects 58% along a, 55% along b and 54% along c, a contrast of 4 points.", "The absorption of a small sphere of it in water has no strong, clear peak between 0.5 and 5 eV, but rises to 87 μm² per μm³ by 5 eV. The sphere's plasmon needs ε₁ near −3.5 and a small ε₂.", "From 0.94 eV to 2.15 eV, ε₁ is negative for one polarisation and positive for another. But to count as hyperbolic it has to be larger in size than ε₂ in both, and no such range is 0.05 eV wide. Within that stretch it comes nearest at 1.56 eV, where ε is −1.4 + 28i along a, −6.9 + 22i along b and 6.5 + 23i along c."]}, "run_times": {"this_property": ["r²SCAN single point with independent-particle optics (8 atoms, 336 k-points, 168-point k-mesh for the optics, 174 bands, k·p interpolation between the k-points): 2.5 min on 4 vCPUs (AMD EPYC)."]}}